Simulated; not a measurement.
{"formula": "NiPt4Au", "space_group": "P4/mmm", "property": "magnetocrystalline anisotropy and orbital moments", "method": {"name": "r²SCAN with spin–orbit coupling, in the projected form, by second variation, summed by tetrahedra", "program": "dft", "known_error": "On 20 ferromagnetic metals in our tests, given their measured structures and orders, it had the measured easy direction for 16 and the anisotropy constant within a factor of two for 10, but another order can reverse its sign. r²SCAN has no unique form for spins that can tilt. On 60 random magnets with small cells, in the DFT code but with smearing, older PAW data and coarser k-meshes, the spin–orbit part in its multicollinear form, which we trust less, differed from the projected form's by a median of 21%, and had the other sign for 6. In the projected form, second variation came within 10% of self-consistent runs for 56 of the 58 of those that had both."}, "notes": ["With so heavy an element, second variation can be a third off a self-consistent result.", "The anisotropy is for 0 K, and includes the dipolar energy. We haven't tested the orbital moments against measurements.", "An element's sites are numbered as they come in the structure.", "The remaining notes are on the crystal's structure and ground state.", "r²SCAN can give a metal moments that are too large, or that the real one lacks, and can choose the wrong order."], "values": {"anisotropy_constant_MJ_per_m3": -3.04, "anisotropy_energy_meV_per_magnetic_atom": -1.7, "easy_plane_at_right_angles_to": "c", "direction_is_clear_of_the_k_point_error": true, "field_that_turns_it_out_of_the_plane_T": 31, "spin_magnetisation_T": 0.25, "orbital_moments_μB": {"spins along c": {"Ni": 0.035, "Pt1": 0.02, "Pt2": 0.071, "Au": -0.001}, "spins along a": {"Ni": -0.003, "Pt1": 0.023, "Pt2": 0.089, "Au": 0.003}}}, "structure": {"cell": {"a": 2.767, "c": 11.696}, "sites": [["Ni", "1a", 0, 0, 0], ["Pt", "2g", 0, 0, 0.3186], ["Pt", "2h", 0.5, 0.5, 0.146], ["Au", "1d", 0.5, 0.5, 0.5]], "relaxed_in": "r²SCAN", "starting_structure": "a calculated one from the Alexandria database"}, "ground_state": {"method": "r²SCAN", "program": "dft", "energy_above_hull_meV_per_atom": 31, "magnetic_order": "ferromagnetic"}, "notes_on_the_results": {"notes": ["Spin–orbit coupling is added to the collinear state by second variation. In r²SCAN the spin moments within atomic spheres are Ni 1.11, Pt1 0.12, Pt2 0.33 μB. The magnetic atoms are taken to be those of Ni.", "The spins lie in the plane at right angles to c. Along c they cost 1.70 meV per magnetic atom more, so K = −3.04 MJ/m³, to within about 0.19 from the k-points and how they are summed.", "In meV per magnetic atom, the energy along a less that along c is made of −1.47 from spin–orbit coupling in second variation with smearing, −0.22 from removing the smearing and −0.01 from the dipolar fields between the atoms (without a sample's shape). Half the change in each element's spin–orbit energy is Ni +0.55, Pt −1.06, Au −0.29. That splits what two elements cause together equally between them, and would add up to the first part if second order were exact. Here the shares add up to −0.80, which is far from it, so they are at best a rough guide to which element causes the anisotropy.", "Orbital moments are means over a site's atoms, projected on orthogonalised (Löwdin) atomic orbitals, in second variation, and positive where parallel to the atom's spin.", "As a magnet it has no easy axis, and so no magnetic hardness.", "The dipolar part is summed over the spin density of the run without spin–orbit coupling. It leaves out each atom's field on itself, taking an atom to be all the points that lie nearest to it.", "In its projected form, r²SCAN sees the spin density only along the direction that is being tested, so a tilt of the spins away from that direction has no exchange field.", "The finest k-mesh has 10,800 points. The directions' energies are summed on it by tetrahedra, which have no smearing but converge more slowly with the k-mesh. The density, the spin and orbital moments and the elements' shares have a Gaussian smearing of 0.1 eV. The PAW data and the cutoff, of 627 eV, are the defaults of the DFT code."]}, "run_times": {"this_property": ["r²SCAN single point (6 atoms, 400 k-points, spin-polarised): 12 s on 4 vCPUs (AMD EPYC).", "NumPy and SciPy, dipolar sum over the spin density: 2 s on 4 vCPUs (AMD EPYC).", "r²SCAN single point with force-theorem magnetic anisotropy, continued from the converged state, 2 runs (6 atoms, 400 k-points, spin-polarised): 98 s (3,200-point k-mesh for the non-self-consistent bands) and 3.6 min (10,800-point k-mesh for the non-self-consistent bands) on 4 vCPUs (AMD EPYC).", "Together these used 22 vCPU-minutes."]}}